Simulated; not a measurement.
{"formula": "CdBeO2", "space_group": "I-42d", "property": "phonon spectrum", "method": {"name": "harmonic phonons by finite displacements in r²SCAN", "program": "The DFT code for the forces and phonopy 4.13 for the interpolation, with our own scripts for the force constants and sums", "known_error": "In our tests of r²SCAN on insulators without moments, the highest optical frequency at Γ, without any longitudinal shift, was typically 1.3% from the measured one (91 crystals) and the entropy at 298 K 1.2% (62), with nine in ten within about 6 and 4%, but one soft polar mode was 30% too low."}, "notes": ["The force constants are from frozen waves at 10 distinct wavevectors, on a superlattice that is at least 13 Å across.", "The LO–TO splitting is from Born charges and ε∞ found by perturbation theory with r²SCAN.", "The optical frequencies at Γ are without the shift of the longitudinal modes.", "The sums over the modes are given whether or not the crystal survives to each temperature, and leave out anharmonicity and thermal expansion.", "An instability between the calculated wavevectors could be missed, as could a weak one to a uniform strain.", "The Debye temperature is that of a Debye spectrum with the same mean frequency, and can lie far from the usual one, which rests on the sound waves.", "The dispersion's lines are in the reciprocal axes of the conventional cell, and run from Γ up to the wave that doubles the primitive cell. A point with * is interpolated, which is least sure for the lowest branches, and can make a real mode imaginary. At ζ = 0 the longitudinal modes have their shift for that direction.", "Wavevectors q are in the reciprocal axes of the conventional cell.", "The remaining notes are on the crystal's structure and ground state.", "The gap of an oxide of Zn, Cd, In or tetravalent Sn in r²SCAN is often half the real one."], "values": {"has_imaginary_modes": false, "highest_frequency_cm-1": 858, "optical_frequencies_at_gamma_cm-1": [124, 124, 127, 156, 280, 280, 367, 367, 461, 503, 521, 522, 550, 550, 656, 656, 662, 672, 681, 700, 700], "highest_longitudinal_frequency_at_gamma_cm-1": 858, "frequencies_at_zone_boundary_cm-1": {"q = (1/2, 1/2, 0)": [56, 56, 103, 103, 131, 131, 304, 304, 355, 355, 400, 400, 428, 428, 506, 506, 604, 604, 675, 675, 711, 711, 766, 766], "q = (0, 0, 1)": [59, 59, 105, 105, 132, 132, 314, 314, 371, 371, 423, 423, 441, 441, 458, 458, 593, 593, 669, 669, 739, 739, 782, 782], "q = (1/2, 0, 1/2)": [66, 77, 98, 130, 136, 150, 246, 287, 359, 372, 398, 399, 430, 468, 515, 523, 556, 631, 667, 673, 699, 704, 743, 819]}, "dispersion_cm-1": {"(ζ, 0, 0)": {"ζ = 0": [0, 0, 0, 124, 124, 127, 156, 280, 334, 367, 369, 461, 503, 521, 522, 550, 558, 656, 659, 662, 672, 681, 700, 858], "ζ = 1/4*": [47, 56, 98, 118, 121, 140, 201, 287, 324, 360, 368, 439, 489, 502, 522, 551, 557, 628, 666, 669, 679, 691, 720, 847], "ζ = 1/2": [56, 84, 93, 128, 151, 153, 276, 283, 315, 369, 382, 396, 459, 488, 515, 533, 549, 601, 670, 678, 691, 723, 746, 818], "ζ = 3/4*": [65, 84, 89, 107, 140, 143, 291, 330, 342, 347, 413, 414, 439, 462, 482, 495, 564, 591, 669, 674, 723, 763, 770, 773], "ζ = 1": [59, 59, 105, 105, 132, 132, 314, 314, 371, 371, 423, 423, 441, 441, 458, 458, 593, 593, 669, 669, 739, 739, 782, 782]}, "(ζ, ζ, 0)": {"ζ = 0": [0, 0, 0, 124, 124, 127, 156, 280, 334, 367, 369, 461, 503, 521, 522, 550, 558, 656, 659, 662, 672, 681, 700, 858], "ζ = 1/8*": [41, 45, 76, 115, 118, 137, 183, 288, 327, 362, 365, 451, 492, 514, 519, 543, 571, 636, 664, 672, 675, 684, 707, 852], "ζ = 1/4": [60, 70, 104, 109, 129, 145, 237, 302, 320, 356, 363, 426, 461, 502, 510, 534, 588, 616, 672, 678, 679, 699, 719, 833], "ζ = 3/8*": [53, 69, 109, 113, 129, 132, 284, 309, 332, 363, 385, 398, 428, 468, 504, 522, 599, 606, 674, 677, 696, 714, 734, 802], "ζ = 1/2": [56, 56, 103, 103, 131, 131, 304, 304, 355, 355, 400, 400, 428, 428, 506, 506, 604, 604, 675, 675, 711, 711, 766, 766]}, "(0, 0, ζ)": {"ζ = 0": [0, 0, 0, 124, 124, 127, 238, 280, 280, 367, 367, 461, 503, 521, 540, 550, 550, 656, 656, 662, 681, 700, 700, 813], "ζ = 1/4*": [40, 40, 50, 120, 120, 124, 246, 287, 287, 370, 370, 455, 491, 517, 537, 537, 552, 636, 661, 661, 706, 706, 708, 811], "ζ = 1/2": [65, 65, 85, 118, 118, 118, 272, 300, 300, 378, 378, 441, 472, 499, 507, 507, 569, 612, 666, 666, 719, 719, 738, 805], "ζ = 3/4*": [64, 64, 99, 111, 127, 127, 310, 310, 318, 398, 398, 416, 459, 471, 471, 472, 584, 600, 669, 669, 734, 734, 762, 796], "ζ = 1": [59, 59, 105, 105, 132, 132, 314, 314, 371, 371, 423, 423, 441, 441, 458, 458, 593, 593, 669, 669, 739, 739, 782, 782]}}, "density_of_states": {"bin_width_cm-1": 50, "percent_of_modes": [1, 11, 13, 0, 1, 4, 7, 8, 7, 6, 8, 5, 3, 10, 9, 3, 2, 0]}, "mean_frequency_cm-1": 422, "mean_frequency_by_element_cm-1": {"Cd": 128, "Be": 634, "O": 463}, "debye_temperature_of_the_mean_frequency_K": 809, "widest_gap_cm-1": 0, "zero_point_energy_meV_per_atom": 78.4, "vibrational_free_energy_meV_per_atom": {"50 K": 78, "100 K": 76, "200 K": 68, "298 K": 53, "600 K": -27, "1000 K": -185}, "vibrational_entropy_J_per_K_mol_atoms": {"50 K": 1.8, "100 K": 5.1, "200 K": 11.7, "298 K": 17.7, "600 K": 31.9, "1000 K": 43.8}, "isochoric_heat_capacity_J_per_K_mol_atoms": {"50 K": 3.3, "100 K": 6.6, "200 K": 12.9, "298 K": 17.3, "600 K": 22.5, "1000 K": 24.0}, "isochoric_specific_heat_at_298_K_J_per_g_K": 0.452, "mean_on_site_force_constant_N_per_m": {"Cd": 158, "Be": 226, "O": 225}, "rms_displacement_along_one_axis_at_298_K_Å": {"Cd": 0.091, "Be": 0.076, "O": 0.079}, "rms_displacement_along_one_axis_at_0_K_Å": {"Cd": 0.039, "Be": 0.058, "O": 0.053}, "rms_displacement_by_axis_at_298_K_Å": {"Cd": {"c": 0.108, "perpendicular to c": 0.081}, "Be": {"c": 0.081, "perpendicular to c": 0.074}, "O": {"c": 0.087, "perpendicular to c": 0.074}}}, "structure": {"cell": {"a": 4.648, "c": 7.667}, "sites": [["Cd", "4a", 0, 0, 0], ["Be", "4b", 0, 0, 0.5], ["O", "8d", 0.3496, 0.25, 0.125]], "relaxed_in": "r²SCAN", "starting_structure": "a calculated one from the Alexandria database"}, "ground_state": {"method": "r²SCAN", "program": "dft", "energy_above_hull_meV_per_atom": 108, "magnetic_order": "none"}, "notes_on_the_results": {"notes": ["The zone's boundary is listed only where a wave doubles the cell. The softest mode there has 93% of its kinetic energy on Cd. Cd moves furthest.", "The spectrum has no gap wider than 6 cm⁻¹."]}, "run_times": {"this_property": ["r²SCAN single point, 9 runs (8 atoms, 256 k-points): 10 to 15 s each on 4 vCPUs (AMD EPYC), summing to 2.1 min.", "r²SCAN single point, 60 runs: from 7 s (16 atoms, 128 k-points) to 30 s (32 atoms, 64 k-points) on 16 vCPUs, summing to 17 min.", "r²SCAN DFPT permittivity and Born charges with their ground state (8 atoms, 200 k-points, further k-points of its own for the field's response): 24 s on 4 vCPUs (Intel Xeon 6975P-C).", "phonopy, phonon spectrum and thermal properties from given force constants (8 atoms): 2 s on 4 vCPUs (Intel Xeon).", "phonopy, phonon density of states from given force constants (8 atoms): 2 s on 4 vCPUs (Intel Xeon).", "phonopy, phonon dispersion from given force constants (8 atoms): 1 s on 4 vCPUs (Intel Xeon).", "Together these used 4.7 vCPU-hours."]}}